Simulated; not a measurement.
{"formula": "Bi2SeS2", "space_group": "Immm", "property": "surface energy and band edges", "of": {"face": "(0 1 1)", "termination": "S, with Bi at 0.75 Å beneath it as cut"}, "method": {"name": "r²SCAN+rVV10 on a slab, with HSE06 for the band edges that are marked so", "program": "dft", "known_error": "In our tests on ten faces, ionisation energies were on average 0.4 eV off in HSE06 and 0.8 in r²SCAN, and up to 1.1 and 1.7 too low (MgO), and seven faces' affinities 0.3 and 0.4 eV off on average, and up to 0.9 and 1.2; the surface energy is untested."}, "notes": ["The cut breaks 6.9 Bi–S (2.81 Å) bonds per nm², for the two new faces together.", "The slab is bare and stoichiometric. A learned potential (PET-OMat) chose its cut and starting positions, from which r²SCAN+rVV10 relaxed it, with its middle held. A reconstruction may have been missed.", "The remaining notes are on the crystal's structure and ground state.", "The ground state's two gaps alone don't show whether spin–orbit coupling has inverted the bands.", "Without spin–orbit coupling, the gap in r²SCAN+rVV10 of a compound of Pb, Bi or Po can be far wider than the real one, as it is in PbTe and Bi₂Te₃.", "With spin–orbit coupling a gap in r²SCAN+rVV10 is usually too narrow, unless the bands are inverted, so it needn't be nearer the real one than the gap without."], "caution": "Some of these results are doubtful; see the notes after them.", "structure": {"cell": {"a": 4.083, "b": 5.559, "c": 12.976}, "sites": [["Bi", "4i", 0, 0, 0.1607], ["Se", "2b", 0, 0.5, 0.5], ["S", "4j", 0.5, 0, 0.3082]], "relaxed_in": "r²SCAN+rVV10", "starting_structure": "a calculated one from the Alexandria database", "slab": {"atoms": 20, "thickness_A": 20.4, "surface_cell": {"a": 4.08, "b": 7.35, "gamma": 73.9}}}, "values": {"surface_energy_J_per_m2": 0.29, "ionisation_energy_eV": 5.51, "electron_affinity_eV": 4.47, "ionisation_energy_hse06_eV": 5.63, "electron_affinity_hse06_eV": 4.38, "gap_at_face_eV": 1.05, "tensile_surface_stress_averaged_over_directions_N_per_m": 0.5, "outer_atoms_move_out_from_slab_middle_A": {"S": 0.04}}, "ground_state": {"method": "r²SCAN+rVV10", "program": "dft", "energy_above_hull_meV_per_atom": 81, "magnetic_order": "none"}, "notes_on_the_results": {"notes": ["The values leave out spin–orbit coupling, which takes the crystal's gap from 1.05 to 0.32 eV, and can move both band edges. If it inverts the bands, the real face may have states that cross the gap.", "The remaining notes are on the crystal's structure and ground state.", "Another structure of this formula, one built by analogy with a form of Bi₂Te₂Se, in space group R-3m, lies 39 meV per atom below the crystal."]}, "run_times": {"this_property": ["The learned potential PET-OMat, first guess at the structure, which DFT may not use (5 atoms): 6 s on 4 vCPUs (AMD EPYC).", "The learned potential PET-OMat, screening and relaxations of candidate slabs, 3 runs (at most 128 atoms): from 34 s (1 face) to 1.9 min (14 faces) on 16 vCPUs, summing to 3.1 min.", "r²SCAN+rVV10 relaxation in a fixed cell, 8 runs (cell with vacuum): from 18 s (20 atoms, 9 k-points, 6 steps) to 2.0 min (40 atoms, 8 k-points, 9 steps) on 16 vCPUs (Intel Xeon), summing to 6.1 min.", "r²SCAN+rVV10 single point, 9 runs: from 6 s (5 atoms, 75 k-points) to 26 s (20 atoms, 15 k-points, cell with vacuum) on 4 vCPUs (Intel Xeon), summing to 2.3 min.", "r²SCAN+rVV10 single point, 7 runs (cell with vacuum): from 12 s (40 atoms, 3 k-points) to 54 s (40 atoms, 8 k-points) on 16 vCPUs (Intel Xeon), summing to 3.0 min.", "r²SCAN+rVV10 single point with band energies, 4 runs (cell with vacuum): from 28 s (20 atoms, 15 k-points, bands at 32 k-points) to 2.0 min (60 atoms, 8 k-points, bands at 18 k-points) on 16 vCPUs (Intel Xeon), summing to 4.1 min.", "r²SCAN+rVV10 single point with band energies, 2 runs (5 atoms, bands at 1 k-point): 5 s (48 k-points) and 7 s (135 k-points) on 4 vCPUs (Intel Xeon).", "HSE06 single point with band energies (5 atoms, 135 k-points, bands at 8 k-points): 11 s on 16 vCPUs (Intel Xeon).", "HSE06 single point, 4 runs (cell with vacuum): from 24 s (30 atoms, 3 k-points) to 2.3 min (40 atoms, 3 k-points) on 16 vCPUs (Intel Xeon), summing to 3.8 min.", "Together these used 5.6 vCPU-hours.", "These runs were for 4 cuts of its faces together."]}}